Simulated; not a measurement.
{"solid": "TaSi2", "about": "A candidate conductor for atomic layer deposition. It was relaxed from a database's structure, with no shaking. No other forms were searched, so this needn't be the lowest or the usual one.", "method": "Plane-wave PAW DFT, with no Hubbard U or spin–orbit coupling. rev-vdW-DF2 made the structures, and the other functionals are single points on those. Each energy had a search for lower electronic states, and is extrapolated to no smearing. optB88-vdW is close kin to rev-vdW-DF2, so their agreement shows little, and RPBE has no dispersion, which leaves layered and molecular crystals strained or unbound. Every functional's thermal terms come from rev-vdW-DF2's harmonic phonons (by phonopy), at a fixed volume, with no electronic, magnetic or configurational entropy. Melting, sublimation and other changes of phase are ignored.", "lab_check": "Against 26 measured enthalpies of formation of silicides and aluminides, the mean absolute error was 0.032 eV an atom (5.9% of the mean size) in rev-vdW-DF2, 0.046 (8.6%) in r²SCAN+rVV10, 0.049 (9.1%) in optB88-vdW and 0.026 (4.8%) in RPBE. In rev-vdW-DF2, 226 differences between them of over 0.1 eV an atom (0.29 on average) were 15% off, and 100% had the right sign. So rev-vdW-DF2 met our pass mark (0.07 eV an atom and 15%, with differences under 50% off and 85% right in sign). Other solids weren't checked.", "formation_in_eV_an_atom": {"from": "solid Ta and solid Si", "static_energy": {"rev-vdW-DF2": -0.44, "r²SCAN+rVV10": -0.483, "optB88-vdW": -0.33, "RPBE": -0.45}, "agreement_on_that": "The methods agree on the sign, and range over 0.15 eV an atom, or 36% of their mean.", "enthalpy_at_298_K": {"rev-vdW-DF2": -0.442, "r²SCAN+rVV10": -0.485, "optB88-vdW": -0.333, "RPBE": -0.452}, "free_energy_at_200_°C": {"rev-vdW-DF2": -0.428, "r²SCAN+rVV10": -0.471, "optB88-vdW": -0.319, "RPBE": -0.438}, "free_energy_at_300_°C": {"rev-vdW-DF2": -0.426, "r²SCAN+rVV10": -0.469, "optB88-vdW": -0.316, "RPBE": -0.435}, "free_energy_at_400_°C": {"rev-vdW-DF2": -0.423, "r²SCAN+rVV10": -0.466, "optB88-vdW": -0.313, "RPBE": -0.433}}, "in_rev-vdW-DF2": {"space_group": "P6_422 (181)", "volume_in_Å³_an_atom": 14.6, "shortest_distances_in_Å": {"Si–Si": 2.564, "Si–Ta": 2.613, "Ta–Ta": 3.252}, "structure": {"cell": {"a_Å": 4.8, "b_Å": 4.8, "c_Å": 6.586, "alpha": 90.0, "beta": 90.0, "gamma": 120.0}, "fractional_positions": "Ta 0.0000 0.5000 0.3333; Ta 0.5000 0.5000 0.6667; Ta 0.5000 0.0000 0.0000; Si 0.8408 0.6815 0.0000; Si 0.1592 0.8408 0.6667; Si 0.6815 0.8408 0.3333; Si 0.1592 0.3185 0.0000; Si 0.8408 0.1592 0.6667; Si 0.3185 0.1592 0.3333"}, "phonons": {"atoms_in_the_supercell": 72, "highest_in_cm⁻¹_with_no_LO–TO_splitting": 401, "zero_point_energy_in_eV_an_atom": 0.046, "entropy_at_298_K_in_J/K_a_mole_of_formula_units": 72.5}}, "relaxed_in_each_other_functional": {"r²SCAN+rVV10": {"volume_changes_by_percent": -1.9}, "optB88-vdW": {"volume_changes_by_percent": 1.3}, "RPBE": {"volume_changes_by_percent": 1.8}}, "run_times": ["rev-vdW-DF2 relaxation of a crystal (9 atoms): 8 s on 16 vCPUs (AMD EPYC).", "rev-vdW-DF2 single point, with a search for lower electronic states (9 atoms): 15 s on 16 vCPUs (AMD EPYC).", "r²SCAN+rVV10 single point, with a search for lower electronic states (9 atoms): 24 s on 16 vCPUs (AMD EPYC).", "optB88-vdW single point, with a search for lower electronic states (9 atoms): 14 s on 16 vCPUs (AMD EPYC).", "RPBE single point, with a search for lower electronic states (9 atoms): 12 s on 16 vCPUs (AMD EPYC).", "rev-vdW-DF2 forces for phonopy's finite displacements, in the DFT code (72 atoms): 560 s on 16 vCPUs (AMD EPYC).", "r²SCAN+rVV10 relaxation of a crystal (9 atoms): 17 s on 16 vCPUs (AMD EPYC).", "optB88-vdW relaxation of a crystal (9 atoms): 8 s on 16 vCPUs (AMD EPYC).", "RPBE relaxation of a crystal (9 atoms): 8 s on 16 vCPUs (AMD EPYC)."]}